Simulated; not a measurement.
{"material": "amorphous SiO₂/largely crystalline HfO₂ with an oxide layer of 50% Ca and 50% V", "family": "dipole layers between amorphous silica and largely crystalline hafnia", "design": {"dopant": "V", "codopant": "Ca", "share": 50}, "added_cations_1e14_per_cm2": {"Ca": 3.63, "V": 3.63}, "method": "Learned potentials made this structure. NEP89 quenched the two films, and PET-MAD relaxed them, and then, with every mass set to 25 u, melted the middle of the stack at 5000 K, held it at 3200 K for 4.5 ps, cooled it to 1400 K in 9 ps and then to 100 K, and relaxed it. r²SCAN at 500 eV (PAW, Γ point, dipole correction) then relaxed it for up to 12 steps, towards 0.12 eV/Å. Atoms tagged 0 stayed where the potentials put them, and those tagged 2 moved as one body. The undoped stacks' and crystalline oxides' values were calculated beforehand in the DFT code, with the same PAW files. A threshold shift is the vacuum step of a blank, which is the same stack with a layer of HfO₂, less this stack's.", "check_against_measurements": "This method missed its check: for six elements, differences between mean shifts were 0.32 V off, where 0.25 was allowed and predicting no change gives 0.44. That supports a large change's direction, and not its size. The other quantities are unchecked. No measured shift was compared for Ca. No measured shift was compared for V.", "limits": "There is no silicon channel, gate metal or fixed charge, and the layer was put at the interface by hand. The potentials have no explicit long-range electrostatics. PET-MAD's energies favour large dipoles more than r²SCAN's do, so it probably exaggerates differences between layers. The slab's free faces can set its gap. The melt's height is fixed by an assumed volume for each oxide, which the added thickness mostly repeats.", "note": "This is one small glass. Its step scatters from glass to glass by 0.6 to 1.2 V, depending on the layer, so only the mean of many is a prediction. A state's shares are as the DFT code divides it among the atoms, and another division would give other shares.", "zero_of_the_shifts": "The blank only adds HfO₂ to HfO₂, which should shift nothing, yet its vacuum step lies 0.26 ± 0.05 V from that of the stack with no layer, for an unknown cause. So the zero of these shifts is unsure by about that much, and those from the blank were mostly more negative than the measured ones.", "threshold_shift_of_all_cells_V": {"mean": -0.454, "standard_error": 0.074, "cells": 126, "mean_from_the_stack_with_no_layer": -0.197}, "r2SCAN": {"vacuum_step_hafnia_less_silica_eV": -1.093, "slab_gap_eV": 1.858, "highest_filled_state_shares": {"O": 0.94, "Si": 0.0, "Hf": 0.05, "V": 0.0, "Ca": 0.0}, "lowest_empty_state_shares": {"O": 0.23, "Si": 0.0, "Hf": 0.01, "V": 0.76, "Ca": 0.0}, "threshold_shift_V": -0.603, "largest_force_left_eV_per_angstrom": 0.067, "dopants": {"Ca": {"effective_coordination_number": 4.89, "oxygen_bond_angstrom": 2.424, "share_of_its_oxygens_on_Si": 0.44, "share_of_its_oxygens_on_Hf": 0.33}, "V": {"effective_coordination_number": 4.06, "oxygen_bond_angstrom": 1.734, "share_of_its_oxygens_on_Si": 0.2, "share_of_its_oxygens_on_Hf": 0.4}}, "Si_O_Si_bridges": 46, "oxygens_on_one_Si": 6, "O_O_bonds": 0}, "structure_from_the_learned_potentials": {"cell_angstrom": [10.5, 10.5, 29.0], "elements": "O O O O O Si Si O O O O O O O Si O O Si O O O Si Si Si Si O O Si O O O Si O Si O O O O O O O Si O O O Si O Si O O Si Si O O Si O Si O O Si Si O O O Si O Si O O Si O Si O O O O Hf Hf O Hf Hf O O O O O O O O Hf O O Hf Hf O Hf O Hf Hf O O O Hf O Hf Hf O Hf O Hf O O O O Hf O Hf Hf O Hf O Hf O Hf O O O O O O O O O O O O O O O Hf Hf Hf O O V V O O Ca O Ca V O O O O Ca O O Ca O V O O O O", "tags": "0001000011000001111000010111010011111001001001101011111011010011100111102112122122111112222121222111112112221121221212221112111222121122212121121111111111111111111111", "positions_angstrom": [[8.595, 2.858, 5.13], [7.49, 2.323, 7.44], [4.572, 2.184, 7.724], [5.757, 6.116, 11.096], [8.938, 7.068, 8.381], [7.246, 3.088, 6.031], [4.482, 1.883, 6.135], [7.182, 4.684, 6.314], [7.336, 4.207, 11.876], [4.902, 0.107, 9.302], [0.291, 10.341, 7.794], [3.583, 8.041, 5.678], [9.866, 8.601, 6.088], [5.073, 6.066, 6.242], [10.054, 2.414, 5.732], [9.992, 4.365, 11.584], [2.398, 4.377, 17.832], [4.159, 1.554, 9.162], [3.613, 0.812, 12.015], [5.875, 2.416, 5.451], [7.478, 7.368, 6.28], [3.532, 6.531, 6.282], [8.811, 2.454, 8.362], [6.38, 6.995, 9.868], [6.568, 6.095, 6.817], [8.62, 3.624, 9.464], [2.937, 9.262, 10.528], [3.774, 0.41, 13.587], [2.935, 6.519, 7.803], [3.541, 5.057, 9.793], [10.207, 0.818, 5.394], [3.209, 9.513, 6.266], [2.082, 3.769, 11.413], [0.831, 10.258, 13.368], [2.592, 1.186, 9.619], [4.189, 1.637, 14.523], [9.052, 1.153, 9.3], [2.65, 5.409, 5.468], [6.499, 6.269, 8.438], [4.511, 2.698, 10.239], [4.184, 0.282, 5.89], [2.167, 3.931, 6.009], [1.047, 5.52, 9.688], [8.343, 9.506, 7.907], [10.048, 2.59, 7.342], [8.94, 7.628, 10.028], [6.093, 2.689, 16.476], [9.527, 10.202, 8.804], [8.161, 6.024, 10.318], [0.786, 3.398, 5.306], [3.669, 3.881, 10.931], [2.449, 0.297, 10.99], [9.806, 9.098, 9.922], [4.882, 7.921, 9.651], [0.98, 4.991, 11.243], [2.064, 4.099, 7.644], [4.024, 9.228, 9.246], [4.944, 9.716, 13.651], [1.741, 9.798, 5.67], [8.503, 4.55, 10.778], [8.673, 8.107, 7.112], [3.147, 9.31, 7.868], [1.398, 6.208, 12.294], [9.816, 7.264, 11.4], [0.028, 7.18, 12.824], [3.262, 2.797, 5.605], [2.335, 5.307, 8.714], [7.377, 8.223, 10.224], [6.334, 5.942, 16.32], [5.985, 5.037, 12.452], [0.519, 8.659, 13.304], [0.245, 10.005, 6.204], [4.01, 2.76, 23.804], [7.842, 9.721, 19.904], [1.255, 3.584, 15.429], [1.569, 2.759, 23.864], [9.135, 0.932, 19.679], [2.718, 4.508, 23.438], [9.218, 8.008, 21.85], [4.349, 1.204, 16.484], [0.13, 6.258, 22.34], [9.259, 9.763, 23.8], [5.102, 6.233, 20.217], [2.648, 6.438, 19.432], [2.689, 9.784, 19.53], [3.798, 4.926, 15.323], [7.919, 2.734, 20.019], [9.258, 2.763, 23.802], [6.817, 2.76, 23.857], [2.717, 1.008, 23.437], [6.498, 1.011, 22.039], [7.882, 6.316, 19.952], [7.964, 4.51, 23.431], [3.766, 4.531, 19.727], [1.568, 9.757, 23.863], [0.131, 2.76, 22.334], [9.221, 1.017, 21.846], [1.093, 2.674, 18.445], [3.648, 1.008, 19.726], [7.599, 8.002, 18.028], [6.892, 8.207, 15.007], [10.279, 1.272, 17.948], [2.717, 8.007, 23.44], [7.683, 1.013, 18.153], [0.927, 6.174, 18.406], [5.379, 6.261, 22.33], [6.494, 4.511, 22.04], [7.965, 8.009, 23.432], [5.102, 4.523, 18.312], [6.476, 2.814, 18.609], [3.97, 1.011, 21.852], [2.553, 2.794, 19.92], [6.818, 6.261, 23.855], [4.011, 9.763, 23.809], [9.078, 8.06, 19.652], [3.969, 8.014, 21.853], [3.78, 8.166, 19.772], [7.967, 1.011, 23.429], [1.246, 1.009, 22.048], [0.133, 9.758, 22.333], [10.42, 6.236, 20.192], [8.966, 4.499, 19.763], [5.112, 2.817, 20.197], [5.38, 2.76, 22.331], [6.428, 10.308, 16.269], [1.052, 0.297, 11.79], [2.774, 1.615, 17.673], [1.244, 4.511, 22.052], [1.57, 6.258, 23.87], [4.013, 6.261, 23.806], [10.294, 9.739, 20.192], [6.818, 9.761, 23.858], [10.176, 7.601, 17.955], [5.165, 9.78, 20.209], [9.215, 4.516, 21.847], [3.966, 4.514, 21.85], [9.259, 6.26, 23.811], [6.202, 4.331, 14.061], [1.246, 8.005, 22.051], [6.446, 9.727, 18.491], [5.379, 9.761, 22.334], [6.381, 6.273, 18.548], [5.476, 6.418, 13.374], [6.495, 8.011, 22.041], [5.531, 9.128, 15.249], [2.23, 4.741, 16.107], [9.769, 6.422, 13.987], [7.865, 2.034, 14.459], [8.785, 0.592, 16.11], [4.063, 9.824, 16.213], [9.963, 3.104, 13.979], [5.147, 6.065, 15.118], [1.396, 6.18, 16.272], [2.338, 10.288, 14.006], [10.434, 2.684, 20.174], [5.182, 1.017, 18.378], [8.667, 6.639, 15.872], [4.414, 7.525, 15.441], [4.503, 4.33, 12.212], [3.885, 7.287, 11.801], [10.397, 4.426, 18.251], [7.125, 3.347, 15.179], [5.105, 8.022, 18.289], [8.51, 4.219, 15.564], [10.312, 0.689, 14.182], [7.595, 4.531, 18.247]]}, "structure_after_r2SCAN": {"cell_angstrom": [10.5, 10.5, 29.0], "elements": "O O O O O Si Si O O O O O O O Si O O Si O O O Si Si Si Si O O Si O O O Si O Si O O O O O O O Si O O O Si O Si O O Si Si O O Si O Si O O Si Si O O O Si O Si O O Si O Si O O O O Hf Hf O Hf Hf O O O O O O O O Hf O O Hf Hf O Hf O Hf Hf O O O Hf O Hf Hf O Hf O Hf O O O O Hf O Hf Hf O Hf O Hf O Hf O O O O O O O O O O O O O O O Hf Hf Hf O O V V O O Ca O Ca V O O O O Ca O O Ca O V O O O O", "tags": "0001000011000001111000010111010011111001001001101011111011010011100111102112122122111112222121222111112112221121221212221112111222121122212121121111111111111111111111", "positions_angstrom": [[8.595, 2.858, 5.13], [7.49, 2.323, 7.44], [4.572, 2.184, 7.724], [5.752, 6.071, 11.028], [8.938, 7.068, 8.381], [7.246, 3.088, 6.031], [4.482, 1.883, 6.135], [7.182, 4.684, 6.314], [7.329, 4.146, 11.762], [4.918, 0.104, 9.295], [0.291, 10.341, 7.794], [3.583, 8.041, 5.678], [9.866, 8.601, 6.088], [5.073, 6.066, 6.242], [10.054, 2.414, 5.732], [10.016, 4.342, 11.567], [2.628, 4.248, 17.657], [4.18, 1.554, 9.157], [3.694, 0.776, 11.939], [5.875, 2.416, 5.451], [7.478, 7.368, 6.28], [3.532, 6.531, 6.282], [8.811, 2.454, 8.362], [6.366, 7.008, 9.852], [6.568, 6.095, 6.817], [8.665, 3.649, 9.422], [2.947, 9.247, 10.501], [3.912, 0.308, 13.481], [2.935, 6.519, 7.803], [3.536, 5.044, 9.787], [10.207, 0.818, 5.394], [3.209, 9.513, 6.266], [2.087, 3.738, 11.394], [0.955, 10.212, 13.322], [2.61, 1.188, 9.589], [4.37, 1.519, 14.413], [9.046, 1.152, 9.297], [2.65, 5.409, 5.468], [6.499, 6.269, 8.438], [4.531, 2.699, 10.232], [4.184, 0.282, 5.89], [2.167, 3.931, 6.009], [1.041, 5.509, 9.67], [8.343, 9.506, 7.907], [10.048, 2.59, 7.342], [8.958, 7.613, 10.025], [6.34, 2.563, 16.34], [9.527, 10.202, 8.804], [8.21, 6.025, 10.341], [0.786, 3.398, 5.306], [3.674, 3.872, 10.922], [2.492, 0.288, 10.95], [9.792, 9.105, 9.925], [4.902, 7.932, 9.647], [1.001, 4.977, 11.22], [2.064, 4.099, 7.644], [4.038, 9.228, 9.232], [5.041, 9.573, 13.508], [1.741, 9.798, 5.67], [8.538, 4.54, 10.748], [8.673, 8.107, 7.112], [3.147, 9.31, 7.868], [1.458, 6.174, 12.269], [9.932, 7.237, 11.321], [0.105, 7.16, 12.762], [3.262, 2.797, 5.605], [2.335, 5.307, 8.714], [7.392, 8.201, 10.243], [6.546, 5.844, 16.228], [6.017, 4.988, 12.372], [0.591, 8.637, 13.23], [0.245, 10.005, 6.204], [4.281, 2.638, 23.644], [8.096, 9.598, 19.742], [1.446, 3.453, 15.253], [1.84, 2.637, 23.705], [9.392, 0.808, 19.522], [2.989, 4.387, 23.279], [9.489, 7.886, 21.69], [4.58, 1.084, 16.362], [0.4, 6.136, 22.18], [9.53, 9.642, 23.641], [5.354, 6.117, 20.065], [2.908, 6.322, 19.255], [2.949, 9.667, 19.399], [4.018, 4.805, 15.229], [8.178, 2.611, 19.864], [9.529, 2.641, 23.643], [7.088, 2.639, 23.698], [2.988, 0.886, 23.278], [6.769, 0.889, 21.88], [8.142, 6.199, 19.805], [8.235, 4.388, 23.272], [4.008, 4.412, 19.579], [1.839, 9.635, 23.703], [0.402, 2.638, 22.174], [9.492, 0.895, 21.687], [1.333, 2.557, 18.287], [3.896, 0.893, 19.59], [7.856, 7.878, 17.871], [7.012, 8.065, 14.892], [10.501, 1.176, 17.783], [2.988, 7.885, 23.28], [7.919, 0.884, 18.006], [1.18, 6.062, 18.238], [5.65, 6.139, 22.17], [6.764, 4.389, 21.881], [8.236, 7.888, 23.272], [5.338, 4.394, 18.167], [6.728, 2.687, 18.475], [4.241, 0.889, 21.693], [2.804, 2.683, 19.769], [7.088, 6.139, 23.696], [4.282, 9.641, 23.65], [9.34, 7.943, 19.497], [4.24, 7.893, 21.694], [4.032, 8.046, 19.621], [8.238, 0.889, 23.27], [1.517, 0.888, 21.889], [0.404, 9.636, 22.174], [10.691, 6.116, 20.027], [9.225, 4.383, 19.608], [5.367, 2.693, 20.047], [5.651, 2.638, 22.172], [6.591, 10.197, 16.113], [1.111, 0.313, 11.769], [3.01, 1.493, 17.535], [1.515, 4.389, 21.893], [1.841, 6.136, 23.711], [4.284, 6.139, 23.647], [10.553, 9.621, 20.023], [7.089, 9.639, 23.698], [10.424, 7.479, 17.796], [5.429, 9.651, 20.051], [9.486, 4.395, 21.688], [4.237, 4.393, 21.69], [9.53, 6.138, 23.652], [6.325, 4.279, 13.971], [1.517, 7.883, 21.892], [6.689, 9.601, 18.343], [5.65, 9.64, 22.175], [6.627, 6.15, 18.424], [5.603, 6.374, 13.3], [6.766, 7.89, 21.882], [5.659, 9.0, 15.12], [2.424, 4.606, 15.944], [9.829, 6.417, 13.911], [8.02, 1.972, 14.252], [8.96, 0.515, 15.969], [4.235, 9.71, 16.107], [10.147, 2.987, 13.848], [5.338, 5.971, 15.045], [1.607, 6.053, 16.104], [2.48, 10.173, 13.905], [10.696, 2.558, 20.014], [5.427, 0.898, 18.241], [8.83, 6.589, 15.829], [4.548, 7.409, 15.353], [4.508, 4.317, 12.205], [3.974, 7.322, 11.852], [10.642, 4.314, 18.094], [7.3, 3.262, 15.021], [5.356, 7.898, 18.133], [8.692, 4.118, 15.403], [10.483, 0.649, 14.177], [7.842, 4.407, 18.107]]}, "run_times": ["melt and quench of 2 cells with the learned potential PET-MAD, 64 runs (166 atoms): 2,355 to 5,177 s each on 4 vCPUs (AMD EPYC, Intel Xeon).", "r²SCAN relaxation, 128 runs (166 atoms): 123 to 894 s each on 16 vCPUs (AMD EPYC, Intel Xeon).", "HSE06 single point, 4 runs (166 atoms): 862 to 1,132 s each on 16 vCPUs (Intel Xeon)."]}